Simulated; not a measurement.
{"formula": "AgAl4", "space_group": "I4/m", "property": "Bader charges", "method": {"name": "r²SCAN, with Bader's analysis of the density", "program": "our DFT code", "known_error": "In our tests on over 100 crystals, our DFT code's and VASP's mean charges of an element differed by 0.01 e in the median, and by about 0.3 e at most, in perchlorates, where our DFT code's match a calculation with all the electrons."}, "notes": ["A Bader charge is not an oxidation state: in a salt it's usually smaller, and in an alloy it also counts how the atoms share the space.", "Our own script averages the atoms' charges, and gives any maximum of the density on a bond between two like atoms of a non-metal or metalloid to those atoms.", "Electrons between the atoms, as in an electride, count as an atom's unless the density has a maximum there."], "caution": "The crystal's structure or ground state is in some doubt; see the notes after the results.", "structure": {"cell": {"a": 6.377, "c": 4.028}, "sites": [["Ag", "2a", 0, 0, 0], ["Al", "8h", 0.1967, 0.3966, 0]], "relaxed_in": "r²SCAN", "starting_structure": "a calculated one from the Alexandria database"}, "values": {"mean_charges_e": {"Ag": -1.06, "Al": 0.26}, "mean_basin_volumes_Å3": {"Ag": 21.4, "Al": 15.1}}, "ground_state": {"method": "r²SCAN", "program": "our DFT code", "energy_above_hull_meV_per_atom": 66, "magnetic_order": "none"}, "notes_on_the_results": {"notes": ["The remaining notes are on the crystal's structure and ground state.", "Another structure of this formula, one from Alexandria in space group R-3m, lies 56 meV per atom below the crystal."]}, "run_times": {"this_property": ["Our DFT code, r²SCAN single point with Bader charges (5 atoms, 1,215 k-points): 13 s on 4 vCPUs (Intel Xeon)."]}}